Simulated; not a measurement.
{"formula": "Sm2SnS5", "space_group": "Pbam", "property": "lattice thermal conductivity", "of": {"temperature_K": 600}, "method": {"name": "the phonons' Boltzmann equation with three-phonon, four-phonon and isotope scattering, and wave-like tunnelling between branches, on forces from r²SCAN", "program": "Our DFT code, phono3py 4.13 and FourPhonon 1.3, with our own scripts for the force constants", "known_error": "In our test of r²SCAN near 300 K on 7 crystals with such strongly damped phonons, it was typically a factor of 1.4 from the measured value, and mostly too low."}, "notes": ["The crystal is taken as perfectly ordered, and any mixing of its elements on one kind of site, as in a solid solution, would usually lower the conductivity, and greatly if their masses differ widely.", "The conductivity is a mean over directions, for the perfect lattice as it is at 0 K, whether or not that survives to this temperature.", "The force constants were fitted to the forces in 86 randomly displaced supercells, with Born charges found by perturbation theory in our DFT code with r²SCAN.", "The strongest bonds set the cubic forces' share, which says little of a loosely held atom.", "The carriers' medians are weighted by the heat that each mode carries, and that of the free path needn't be the product of the other two. These medians follow whichever modes still carry the heat, so more scattering can raise them.", "Branches are counted from the lowest at each wavevector.", "The phonons' mesh has 455 wavevectors, and a listed mode's share of the heat is that of all its equivalent wavevectors together. The modes nearest Γ also stand for the longer waves that the mesh misses, so their shares, and those of the lowest frequencies, depend on the mesh.", "Tunnelling between branches is in the conductivity, and is left out of the shares of the heat and of the medians.", "The 4f levels of Sm, which scatter phonons and hold heat in a real crystal, are left out.", "Wavevectors q are in the reciprocal axes of the conventional cell.", "Our tests of these vibrations against measurement had no crystal with a partly filled 4f shell in the core.", "The values leave out spin–orbit coupling.", "The remaining notes are on the crystal's structure and ground state.", "Sm is calculated as trivalent, with its 4f electrons held in the core, so their moment and levels are left out. Its PAW file is pslibrary's, regenerated with an added f projector that was set by agreement with VASP.", "Sm's empty 4f level may really lie below the conduction band, and narrow the gap.", "The ground state's values with spin–orbit coupling are our DFT code's without it, plus the changes that VASP finds in r²SCAN, since our DFT code can't add it with our PAW files that hold 4f electrons in the core."], "caution": "Some of these results are doubtful; see the notes after them.", "structure": {"cell": {"a": 7.835, "b": 11.414, "c": 3.867}, "sites": [["Sm", "4g", 0.0356, 0.327, 0], ["Sn", "2b", 0, 0, 0.5], ["S", "2d", 0, 0.5, 0.5], ["S", "4g", 0.1711, 0.0912, 0], ["S", "4h", 0.1709, 0.8057, 0.5]], "relaxed_in": "r²SCAN", "starting_structure": "a calculated one from the Materials Project"}, "values": {"conductivity_W_per_m_K": 1.8, "conductivity_by_axis_W_per_m_K": {"a": 1.2, "b": 1.7, "c": 2.3}, "isotopically_pure_conductivity_W_per_m_K": 1.8, "conductivity_in_100_nm_grains_W_per_m_K": 1.5, "conductivity_by_axis_within_one_100_nm_grain_W_per_m_K": {"a": 1.1, "b": 1.4, "c": 1.9}, "frequency_below_which_heat_is_carried_in_100_nm_grains_cm-1": {"50%": 70, "90%": 152}, "percent_of_heat_by_the_lowest_three_branches_in_100_nm_grains": 42, "lattice_thermal_diffusivity_mm2_per_s": 0.93, "isochoric_heat_capacity_MJ_per_m3_K": 1.88, "heat_carriers": {"median_free_path_nm": 9.4, "median_speed_km_per_s": 2.3, "median_lifetime_ps": 3.9, "percent_of_heat_capacity_that_carries_half_the_heat": 1.4}, "frequency_below_which_heat_is_carried_cm-1": {"50%": 60, "90%": 143}, "percent_of_heat_by_frequency_cm-1": {"0 to 25": 13, "25 to 50": 30, "50 to 75": 18, "75 to 100": 13, "100 to 125": 11, "125 to 150": 6, "150 to 175": 2, "175 to 200": 1, "200 to 225": 1, "over 225": 5}, "percent_of_heat_by_branch": {"1": 17, "2": 17, "3": 17, "4": 5, "5": 5, "6": 3, "7 to 48": 37}, "modes_that_carry_the_most_heat": [{"branch": 3, "at": "q = (0, 0, 1/13)", "equivalent_wavevectors": 2, "frequency_cm-1": 36, "speed_km_per_s": 5.3, "lifetime_ps": 27, "percent_of_heat": 5.4}, {"branch": 3, "at": "q = (0, 1/5, 0)", "equivalent_wavevectors": 2, "frequency_cm-1": 28, "speed_km_per_s": 4.3, "lifetime_ps": 22, "percent_of_heat": 2.5}, {"branch": 2, "at": "q = (0, 1/5, 0)", "equivalent_wavevectors": 2, "frequency_cm-1": 19, "speed_km_per_s": 3.2, "lifetime_ps": 30, "percent_of_heat": 1.8}, {"branch": 1, "at": "q = (1/7, 1/5, 1/13)", "equivalent_wavevectors": 8, "frequency_cm-1": 28, "speed_km_per_s": 2.5, "lifetime_ps": 14, "percent_of_heat": 1.6}, {"branch": 2, "at": "q = (0, 0, 1/13)", "equivalent_wavevectors": 2, "frequency_cm-1": 21, "speed_km_per_s": 3.1, "lifetime_ps": 22, "percent_of_heat": 1.6}, {"branch": 2, "at": "q = (0, 1/5, 1/13)", "equivalent_wavevectors": 4, "frequency_cm-1": 24, "speed_km_per_s": 2.5, "lifetime_ps": 22, "percent_of_heat": 1.6}, {"branch": 1, "at": "q = (1/7, 0, 1/13)", "equivalent_wavevectors": 4, "frequency_cm-1": 25, "speed_km_per_s": 2.7, "lifetime_ps": 19, "percent_of_heat": 1.5}, {"branch": 3, "at": "q = (1/7, 0, 0)", "equivalent_wavevectors": 2, "frequency_cm-1": 28, "speed_km_per_s": 4.5, "lifetime_ps": 12, "percent_of_heat": 1.5}], "heat_capacity_weighted_anharmonic_linewidth_percent_of_frequency": 4.0, "cubic_forces_at_classical_thermal_displacements_percent_of_harmonic": 24, "four_phonon_percent_of_heat_carrying_phonons_scattering": 9, "tunnelling_percent_of_conductivity": 15}, "ground_state": {"method": "r²SCAN", "program": "our DFT code", "energy_above_hull_meV_per_atom": 0, "magnetic_order_without_4f_moments": "none"}, "notes_on_the_results": {"notes": ["The conductivity would be 8% higher without four-phonon scattering, and unchanged in the relaxation-time approximation.", "Our own correction for the longest sound waves, which phono3py's mesh samples poorly, gives 11% of the conductivity.", "The grains' walls are taken to scatter every phonon. The conductivity in grains includes 0.26 W/(m K) of tunnelling, which was calculated again with the walls' scattering added to the modes' widths. The values by axis within one grain include tunnelling.", "Tunnelling isn't calculated again for the mean values without four-phonon scattering and with one isotope of each element, but is held at 0.26 W/(m K).", "By the fitted force constants, the lowest optical mode at Γ is 54 cm⁻¹, moving the atoms mostly along a, with 89% of its kinetic energy on Sm and 11% on S; and the lowest mode of the waves that double the cell, at q = (0, 1/2, 0), is 34 cm⁻¹, moving the atoms mostly along a, with 63% of its kinetic energy on Sm, 21% on S and 15% on Sn. Under 40 cm⁻¹ the fit can be off by tens of cm⁻¹, and can hide a weak instability. A mode can be low because its atoms are heavy, so these shares needn't show which atom is held most loosely.", "At 600 K its phonons are strongly damped. Heat then also shifts their frequencies, which is left out, and can change the value by a third or more.", "A separate calculation of its harmonic spectrum, by frozen waves, found no imaginary mode at its own wavevectors.", "The remaining notes are on the crystal's structure and ground state.", "The ground state's band edges weren't searched for again with spin–orbit coupling, so its gap with that may be too wide.", "In r²SCAN, a gap as narrow as this crystal's is often half the real one, or less."]}, "run_times": {"this_property": ["Drawing of randomly displaced supercells: 2 s on 4 vCPUs (AMD EPYC).", "Our DFT code, r²SCAN single point, 90 runs: from 16 s (48 atoms, 18 k-points) to 91 s (80 atoms, 30 k-points) on 16 vCPUs, summing to 49 min.", "Our DFT code, r²SCAN DFPT permittivity and Born charges with their ground state (16 atoms, 120 k-points, 1,600-point k-mesh for the field's response in a reduced basis): 7.8 min on 16 vCPUs (AMD EPYC).", "phono3py and FourPhonon, phonon Boltzmann transport with three-phonon scattering and randomly sampled four-phonon processes, after a fit of force constants to given forces (16 atoms, 455 three-phonon q-points): 2.3 min on 16 vCPUs (Intel Xeon).", "Together these used 16 vCPU-hours."]}}